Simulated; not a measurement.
{"formula": "Na2Ge3P3", "space_group": "C2/m", "property": "point defect", "of": {"defect": "O on P's site", "site": ["P", "4i", 0.2522, 0, 0.804]}, "method": {"name": "r²SCAN supercell at one k-point, searched from several starting structures in PBEsol, corrected for its size, and set against HSE06's band edges", "program": "VASP 6.6.1, with our DFT code for the band edges and the permittivity, and pydefect 0.10.1 for the correction"}, "notes": ["Charges from +1 to −1 were calculated, in a supercell of 48 atoms whose images lie 10.3 Å apart. There, at one mean-value k-point, away from Γ, VASP relaxed twelve defect structures with PBEsol, and then, with r²SCAN, the best at each charge that the defect held. A relaxation stops, often at its first step in the second functional, once it is predicted to gain under 4 meV more in the first or 8 meV in the second, and that gain is counted. One that runs out of steps may have up to 50 meV left. The size correction (after Kumagai and Oba) uses a static permittivity of 11.3 to 13.0 by axis. Of three sites it is on the one that is lowest at a charge of +1, by 0.35 and 0.65 eV in PBEsol. Its other charges were started only there, and on another site its levels may differ.", "O₂ is taken as no richer than at 1000 K and 1 bar, and all else is at 0 K.", "Only the nearest neighbours are listed, so longer bonds may be left out.", "The remaining notes are on the crystal's structure and ground state.", "The gap in r²SCAN is typically 20 to 30% too narrow, by our tests."], "values": {"host_band_gap_eV": 1.73, "stable_charges": [1, -1], "transition_levels": [{"charges": "+1/-1", "above_valence_band_eV": 1.06, "below_conduction_band_eV": 0.66}], "formation_energy_with_fermi_level_at_valence_band_top_eV": {"+1": 1.63, "-1": 3.76}, "formation_energy_with_fermi_level_in_mid_gap_eV": 2.49, "growth_for_these_energies": {"favours_the_defect": "most", "chemical_potentials_from_elements_at_0_K_eV": {"O": -4.11, "P": -0.39}, "in_equilibrium_with": ["elemental Ge", "solid NaGeP from OQMD", "solid Na₃PO₄ from the Materials Project"]}}, "structure": {"cell": {"a": 17.614, "b": 3.615, "c": 11.374, "beta": 93.06}, "sites": [["Na", "4i", 0.1531, 0, 0.0345], ["Na", "4i", 0.1674, 0, 0.3608], ["Ge", "4i", 0.01, 0, 0.207], ["Ge", "4i", 0.0433, 0, 0.5885], ["Ge", "4i", 0.3273, 0, 0.2376], ["P", "4i", 0.2522, 0, 0.804], ["P", "4i", 0.373, 0, 0.4373], ["P", "4i", 0.4356, 0, 0.1288]], "relaxed_in": "r²SCAN", "starting_structure": "a calculated one from the Open Quantum Materials Database"}, "ground_state": {"method": "r²SCAN", "program": "our DFT code", "energy_above_hull_meV_per_atom": 0, "magnetic_order": "none"}, "notes_on_the_results": {"notes": ["Aligned by the mean electrostatic potential, HSE06's valence-band top lies 0.19 eV below r²SCAN's, and its conduction-band bottom 0.15 eV above r²SCAN's, whose gap is 1.39 eV with the supercell's settings. Unless it is said below, a deep level stays put while those edges move, so its depth changes by that edge's shift.", "The level (+1/−1) takes more than one electron at once (negative U), and there the charge 0 lies 0.20 eV higher with its electron self-trapped (and its self-interaction taken out).", "At a charge of +1, it has 2 Ge at 1.91 Å, where P had 2 Ge at 2.32 Å, and lies 0.6 Å off the site. At a charge of −1, it has 1 Ge at 1.80 Å, where P had 2 Ge at 2.32 Å (of which 1 Ge is now 3.06 Å away), and lies 1.0 Å off the site, and one Na atom has moved 0.9 Å towards the defect's site.", "The following capture's numbers are only for information, and aren't settled, since one of its two states is never stable. At a charge of 0 the defect can capture a hole from the valence-band top, which frees 1.26 eV. The atoms then move, by 5.5 amu^½ Å in mass-weighted distance, and give 1.19 eV to phonons, so the emission peaks at 0.07 eV. Of that relaxation, 0.09 eV is the correction for the cell's size, mostly for the ions' polarisation beyond it. The motion and its forces are only those within the cell. By the forces that set off that motion, the phonons' mean energy is 18 meV, and so the Huang–Rhys factor is 65. That makes the band 0.35 eV wide at half its height in the cold, and 0.60 eV at 300 K. The two states' parabolas cross 0.00 eV up, which is the classical barrier to capture without light. Any error in HSE06's gap passes into these energies. This capture is at the level (+1/0), 1.26 eV above the valence-band top and 0.47 eV below the conduction-band bottom. That isn't among the levels above, since the state at a charge of 0 misses being stable by 0.20 eV where it comes nearest. In that state the electron traps itself. 36% of its orbital is on one Ge, with 19% on one O, 7% on another Ge and 6% on one P nearby. The first Ge's bond to O, of 1.91 Å, lengthens by 0.82 Å, and its 3 bonds to P, of 2.33 to 2.38 Å, change by between −0.03 and +0.02 Å. At one O, the angle between its two bonds closes from 123° to 102°. A bond breaks between one Ge and one O, which part from 1.91 to 2.73 Å.", "With the Fermi level at the valence-band top, the formation energy is 2.89 eV at a charge of 0. By these runs that charge is never stable."], "on_the_method": {"known_error": "Twenty donors' levels were 0.15 eV from measured ones on average, but the seven deeper than 0.1 eV were 0.4 off and the worst 1.4; formation energies were 0.5 eV off for Schottky and Frenkel pairs, nearly all in halides, and a like calculation of neutral oxygen vacancies was 0.8 eV off."}}, "run_times": {"this_property": ["Our DFT code, r²SCAN single point (16 atoms, 48 k-points): 19 s on 4 vCPUs (Intel Xeon).", "Our DFT code, HSE06 single point with band energies (16 atoms, 60 k-points, bands at 6 k-points): 2.5 min on 32 vCPUs (Intel Xeon).", "Our DFT code, r²SCAN single point with band energies (16 atoms, 60 k-points, bands at 4 k-points): 24 s on 4 vCPUs (Intel Xeon).", "Our DFT code, r²SCAN DFPT Γ-point phonons, permittivity and Born charges with their ground state (16 atoms, 60 k-points, further k-points of its own for the field's response): 80 s on 16 vCPUs (AMD EPYC).", "pydefect, finite-size charge corrections, 17 runs: 2 to 3 s each on 4 vCPUs (AMD EPYC), summing to 36 s.", "Its runs, timed or not, include those on the perfect crystal, and any on an element, but not those behind its hull of competing phases."]}}